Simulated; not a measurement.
{"formula": "Zr2Pd4In3", "space_group": "P-3m1", "property": "plasma frequency and Fermi velocity", "method": {"name": "r²SCAN", "program": "The DFT code and BoltzTraP2 26.3.1", "known_error": "In our tests on 28 metals, its plasma frequencies missed the measured ones by 13% in the median and were mostly too high, most of all in the magnets Fe and FeSn, at 1.7 and 2.6 times the measured."}, "notes": ["BoltzTraP2 interpolated the bands from 429 irreducible k-points. The sums over the Fermi surface are at 300 K, without spin–orbit coupling. The plasma frequency is Drude's, unscreened. All electrons are taken to have one mean free path λ, which isn't calculated. Correlations that make electrons heavier are left out."], "values": {"plasma_frequency_eV": 3.22, "rms_fermi_velocity_1e5_m_per_s": 3.94, "resistivity_times_mean_free_path_1e-16_ohm_m2": 20.5, "lowest_plasma_frequency_eV": 2.88, "highest_plasma_frequency_eV": 3.38, "resistivity_times_mean_free_path_along_best_axis_1e-16_ohm_m2": 19.0, "resistivity_times_mean_free_path_along_worst_axis_1e-16_ohm_m2": 24.5}, "structure": {"cell": {"a": 4.672, "c": 8.775}, "sites": [["Zr", "2d", "1/3", "2/3", 0.2159], ["Pd", "2c", 0, 0, 0.3417], ["Pd", "2d", "1/3", "2/3", 0.9045], ["In", "1a", 0, 0, 0], ["In", "2d", "1/3", "2/3", 0.5849]], "relaxed_in": "r²SCAN", "starting_structure": "a calculated one from the Alexandria database"}, "ground_state": {"method": "r²SCAN", "program": "dft", "energy_above_hull_meV_per_atom": 85, "magnetic_order": "none"}, "notes_on_the_results": {"notes": ["The plasma frequency is 3.38 eV in the ab plane and 2.88 along c, with a root mean square of 3.22. On their own k-mesh, these sums have 0.47 states per eV and atom at the Fermi level.", "The resistivity times λ is 19.0 × 10⁻¹⁶ Ω m² in the ab plane and 24.5 along c, with a harmonic mean of 20.5."]}, "run_times": {"this_property": ["r²SCAN single point with band energies (9 atoms, 375 k-points, bands at 69 k-points): 24 s on 4 vCPUs (Intel Xeon).", "r²SCAN single point with band energies, 4 runs (9 atoms, 375 k-points): from 15 s (bands at 161 k-points) to 27 s (bands at 320 k-points) on 16 vCPUs (Intel Xeon), summing to 74 s.", "BoltzTraP2, band interpolation and Boltzmann transport, 3 runs (9 atoms, 7 bands): from 4 s (161 irreducible k-points) to 6 s (429 irreducible k-points) on 4 vCPUs (AMD EPYC), summing to 15 s.", "Together these used 22 vCPU-minutes."]}}